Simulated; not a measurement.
{"material": "amorphous SiO₂/largely crystalline HfO₂ with an oxide layer of 50% Ba and 50% In, at 3.6×10¹⁴ cations/cm²", "family": "thinner and thicker dipole layers between amorphous silica and largely crystalline hafnia", "design": {"dopant": "Ba", "codopant": "In", "share": 50, "cations": 4}, "added_cations_1e14_per_cm2": {"Ba": 1.81, "In": 1.81}, "method": "Learned potentials made this structure. NEP89 quenched the two films, and PET-MAD relaxed them, and then, with every mass set to 25 u, melted the middle of the stack at 5000 K, held it at 3200 K for 4.5 ps, cooled it to 1400 K in 9 ps and then to 100 K, and relaxed it. r²SCAN at 500 eV (PAW, Γ point, dipole correction) then relaxed it for up to 12 steps, towards 0.12 eV/Å. Atoms tagged 0 stayed where the potentials put them, and those tagged 2 moved as one body. The undoped stacks' and crystalline oxides' values were calculated beforehand in the DFT code, with the same PAW files. A threshold shift is the vacuum step of a blank, which is the same stack with a layer of HfO₂, less this stack's. The blank's layer has as many cations as this one. What HSE06 adds to the blank is taken from a blank with eight. No cell was tested for whether bonds still join the silica to the hafnia.", "check_against_measurements": "At this dose the method failed its check. With La, Al and Y, mean shifts from the blank were 0.165 V off, where predicting no shift gives 0.166, though the three came out in the measured order. From the stack with no layer, which wasn't the check's zero, they were 0.05 V off. The measured values were interpolated or scaled from other doses, and the other elements and quantities are unchecked at this one. No measured shift was compared for Ba. No measured shift was compared for In.", "limits": "There is no silicon channel, gate metal or fixed charge, and the layer was put at the interface by hand. The potentials have no explicit long-range electrostatics. PET-MAD's energies favour large dipoles more than r²SCAN's do, so it probably exaggerates differences between layers. The slab's free faces can set its gap. The melt's height is fixed by an assumed volume for each oxide, which the added thickness mostly repeats.", "note": "This is one small glass. Its step scatters from glass to glass by 0.6 to 1.2 V, depending on the layer, so only the mean of many is a prediction. A state's shares are as the DFT code divides it among the atoms, and another division would give other shares.", "zero_of_the_shifts": "The blank only adds HfO₂ to HfO₂, which should shift nothing, yet its vacuum step lies 0.21 ± 0.05 V from that of the stack with no layer, for an unknown cause. So the zero of these shifts is unsure by about that much, and those from the blank were mostly more negative than the measured ones.", "threshold_shift_of_all_cells_V": {"mean": -0.468, "standard_error": 0.082, "cells": 128, "mean_from_the_stack_with_no_layer": -0.255}, "r2SCAN": {"vacuum_step_hafnia_less_silica_eV": -1.653, "slab_gap_eV": 3.904, "highest_filled_state_shares": {"O": 0.95, "Si": 0.0, "Hf": 0.04, "In": 0.0, "Ba": 0.0}, "lowest_empty_state_shares": {"O": 0.53, "Si": 0.02, "Hf": 0.1, "In": 0.32, "Ba": 0.03}, "threshold_shift_V": 0.278, "largest_force_left_eV_per_angstrom": 1.413, "dopants": {"Ba": {"effective_coordination_number": 7.02, "oxygen_bond_angstrom": 2.787, "share_of_its_oxygens_on_Si": 0.21, "share_of_its_oxygens_on_Hf": 0.79}, "In": {"effective_coordination_number": 4.36, "oxygen_bond_angstrom": 2.087, "share_of_its_oxygens_on_Si": 0.56, "share_of_its_oxygens_on_Hf": 0.56}}, "Si_O_Si_bridges": 44, "oxygens_on_one_Si": 8, "O_O_bonds": 0}, "structure_from_the_learned_potentials": {"cell_angstrom": [10.5, 10.5, 28.0], "elements": "O O O O Si O O Si O O O Si O O Si O O Si O O O O O O O O O O Si O Si O Si O O Si O Si O O O O Si O Si O O Si O O Si Si Si O O Si O O O O O Si Si O Si Si O Si Si Si O O O O O O O O O O Hf Hf Hf Hf Hf O Hf O O Hf Hf O O O O O O O O Hf O O O Hf Hf O Hf O O Hf Hf O Hf O O Hf O O O O O O Hf O O Hf Hf Hf O O Hf Hf Hf O Hf O O O O O O O O O In In O Ba O O O Ba O", "tags": "010000101011000010001100101101100111011101101010101010001111111000110110212121212221211122121222221122121221111222212111122112112111222211111221111111111", "positions_angstrom": [[1.927, 1.31, 7.668], [8.323, 9.74, 12.496], [3.949, 4.829, 5.897], [0.362, 1.265, 5.548], [1.901, 1.433, 6.036], [4.692, 8.739, 5.413], [6.208, 6.878, 11.703], [2.369, 4.428, 6.027], [5.166, 0.184, 9.26], [0.579, 6.617, 7.471], [0.817, 6.299, 11.752], [2.848, 3.516, 13.95], [9.398, 4.539, 7.248], [5.057, 4.369, 8.098], [8.849, 8.543, 6.093], [2.846, 0.21, 5.521], [9.928, 7.76, 17.496], [0.757, 1.27, 8.785], [10.086, 7.746, 5.372], [2.122, 8.178, 5.892], [6.543, 0.728, 11.41], [8.689, 5.819, 11.385], [7.41, 8.107, 5.46], [7.438, 3.297, 8.474], [5.224, 2.576, 10.018], [5.612, 6.641, 6.707], [4.804, 8.213, 9.894], [3.485, 6.476, 11.374], [5.364, 5.053, 6.667], [0.556, 1.625, 12.493], [3.707, 0.755, 13.193], [6.166, 9.104, 7.531], [8.04, 3.655, 6.996], [3.696, 4.501, 14.949], [0.007, 5.183, 9.559], [8.557, 8.17, 9.223], [9.86, 1.13, 7.98], [7.984, 0.012, 11.136], [3.853, 2.326, 13.563], [0.586, 2.517, 9.857], [2.357, 2.89, 5.474], [7.967, 9.549, 9.831], [7.222, 6.076, 10.724], [6.804, 4.389, 6.186], [0.116, 1.403, 11.007], [1.598, 4.3, 7.483], [4.54, 8.429, 12.717], [5.981, 8.136, 6.224], [6.504, 8.598, 14.688], [1.528, 5.65, 5.272], [5.184, 1.068, 10.58], [9.491, 1.085, 6.393], [6.041, 3.702, 9.215], [8.904, 10.156, 5.941], [3.611, 9.394, 7.719], [0.962, 7.053, 5.954], [4.984, 0.06, 13.976], [9.865, 7.731, 10.085], [7.458, 6.977, 9.4], [8.993, 1.251, 10.959], [6.462, 4.726, 10.378], [5.007, 8.926, 14.206], [4.73, 7.523, 11.386], [8.875, 8.168, 7.667], [4.966, 9.235, 8.61], [0.256, 5.11, 7.986], [2.411, 4.388, 12.656], [10.122, 6.248, 10.702], [3.306, 9.262, 6.12], [2.276, 5.988, 12.365], [3.95, 0.731, 11.574], [8.444, 2.309, 6.173], [2.562, 6.676, 22.666], [2.773, 0.465, 19.04], [2.558, 1.427, 22.668], [2.308, 7.398, 17.292], [6.059, 9.116, 22.724], [2.448, 10.495, 13.803], [4.307, 1.466, 20.714], [4.06, 3.237, 17.638], [9.56, 5.305, 21.194], [4.31, 2.72, 22.298], [0.811, 7.968, 22.296], [0.286, 3.35, 16.266], [7.808, 7.969, 22.296], [3.923, 8.431, 15.37], [0.604, 6.173, 17.997], [10.485, 1.244, 16.37], [7.809, 1.469, 20.713], [0.81, 2.718, 22.297], [0.932, 1.184, 18.521], [2.56, 9.117, 22.728], [8.643, 6.333, 14.17], [0.811, 4.19, 20.908], [0.806, 1.468, 20.712], [2.56, 3.868, 22.726], [9.558, 6.673, 22.666], [7.807, 6.719, 20.711], [8.001, 10.331, 16.977], [9.925, 9.627, 16.808], [6.058, 6.676, 22.666], [9.56, 3.864, 22.719], [1.327, 5.275, 16.29], [2.562, 0.055, 21.199], [3.32, 9.33, 17.185], [6.059, 1.427, 22.668], [6.06, 5.305, 21.195], [9.82, 9.559, 14.817], [9.498, 5.472, 19.137], [8.179, 4.723, 15.109], [4.553, 1.564, 18.507], [7.809, 9.442, 20.908], [6.06, 0.056, 21.198], [9.56, 9.113, 22.719], [6.06, 3.867, 22.723], [7.852, 1.154, 18.494], [4.308, 6.717, 20.709], [6.491, 3.571, 14.846], [2.394, 5.547, 19.071], [9.664, 0.108, 18.968], [4.566, 8.294, 18.359], [4.309, 4.19, 20.909], [4.309, 7.967, 22.296], [1.376, 9.947, 17.279], [6.548, 2.67, 17.879], [7.81, 2.72, 22.297], [2.889, 6.381, 15.593], [7.986, 4.371, 18.361], [4.31, 9.44, 20.909], [9.284, 3.117, 14.82], [5.284, 4.107, 16.372], [4.146, 6.379, 18.631], [9.561, 0.055, 21.196], [0.814, 9.441, 20.91], [2.56, 5.305, 21.196], [7.809, 4.192, 20.907], [6.117, 0.269, 19.116], [1.287, 2.964, 17.949], [6.018, 5.458, 19.078], [7.039, 5.195, 16.763], [9.45, 4.843, 16.802], [9.56, 1.423, 22.669], [0.809, 6.716, 20.712], [9.1, 2.717, 18.348], [8.384, 8.248, 13.845], [0.676, 0.809, 14.332], [1.612, 2.866, 14.779], [7.215, 7.978, 18.374], [0.756, 0.178, 10.028], [4.413, 0.44, 16.908], [2.339, 6.767, 13.763], [7.358, 1.119, 14.527], [4.577, 5.986, 16.693]]}, "structure_after_r2SCAN": {"cell_angstrom": [10.5, 10.5, 28.0], "elements": "O O O O Si O O Si O O O Si O O Si O O Si O O O O O O O O O O Si O Si O Si O O Si O Si O O O O Si O Si O O Si O O Si Si Si O O Si O O O O O Si Si O Si Si O Si Si Si O O O O O O O O O O Hf Hf Hf Hf Hf O Hf O O Hf Hf O O O O O O O O Hf O O O Hf Hf O Hf O O Hf Hf O Hf O O Hf O O O O O O Hf O O Hf Hf Hf O O Hf Hf Hf O Hf O O O O O O O O O In In O Ba O O O Ba O", "tags": "010000101011000010001100101101100111011101101010101010001111111000110110212121212221211122121222221122121221111222212111122112112111222211111221111111111", "positions_angstrom": [[1.927, 1.31, 7.668], [8.604, 9.919, 12.449], [3.949, 4.829, 5.897], [0.362, 1.265, 5.548], [1.901, 1.433, 6.036], [4.692, 8.739, 5.413], [6.211, 6.853, 11.741], [2.369, 4.428, 6.027], [5.093, 0.157, 9.342], [0.579, 6.617, 7.471], [0.807, 6.446, 11.824], [3.211, 4.0, 13.931], [9.398, 4.539, 7.248], [5.057, 4.369, 8.098], [8.849, 8.543, 6.093], [2.846, 0.21, 5.521], [10.75, 8.499, 17.803], [0.757, 1.27, 8.785], [10.086, 7.746, 5.372], [2.122, 8.178, 5.892], [6.618, 0.735, 11.386], [8.719, 5.799, 11.36], [7.41, 8.107, 5.46], [7.438, 3.297, 8.474], [5.28, 2.585, 10.01], [5.612, 6.641, 6.707], [4.894, 8.178, 9.848], [3.442, 6.902, 11.523], [5.364, 5.053, 6.667], [0.718, 2.054, 12.383], [3.89, 1.177, 13.305], [6.166, 9.104, 7.531], [8.04, 3.655, 6.996], [4.123, 5.096, 14.762], [0.07, 5.246, 9.573], [8.59, 8.24, 9.234], [9.86, 1.13, 7.98], [8.114, 0.144, 11.113], [4.186, 2.772, 13.576], [0.602, 2.619, 9.72], [2.357, 2.89, 5.474], [8.091, 9.67, 9.806], [7.245, 6.109, 10.736], [6.804, 4.389, 6.186], [0.167, 1.625, 10.976], [1.598, 4.3, 7.483], [4.896, 8.776, 12.605], [5.981, 8.136, 6.224], [6.907, 9.046, 14.547], [1.528, 5.65, 5.272], [5.232, 1.102, 10.617], [9.491, 1.085, 6.393], [6.057, 3.725, 9.212], [8.904, 10.156, 5.941], [3.611, 9.394, 7.719], [0.962, 7.053, 5.954], [5.192, 0.409, 13.974], [9.887, 7.775, 10.095], [7.474, 7.075, 9.459], [9.042, 1.459, 10.959], [6.477, 4.776, 10.344], [5.395, 9.279, 14.063], [4.846, 7.686, 11.401], [8.875, 8.168, 7.667], [4.966, 9.235, 8.61], [0.256, 5.11, 7.986], [2.614, 4.722, 12.624], [10.152, 6.299, 10.717], [3.306, 9.262, 6.12], [2.277, 6.309, 12.479], [4.022, 0.969, 11.688], [8.444, 2.309, 6.173], [3.476, 7.262, 22.66], [3.706, 0.964, 19.026], [3.472, 2.013, 22.662], [3.076, 8.032, 17.431], [6.974, 9.702, 22.718], [2.594, 11.18, 14.086], [5.221, 2.052, 20.708], [4.809, 3.487, 17.37], [10.474, 5.891, 21.188], [5.224, 3.305, 22.292], [1.725, 8.554, 22.29], [0.779, 3.954, 16.587], [8.723, 8.555, 22.29], [4.342, 8.767, 15.246], [1.536, 7.049, 18.525], [11.19, 1.774, 16.573], [8.723, 2.055, 20.707], [1.724, 3.304, 22.291], [1.852, 1.671, 18.494], [3.475, 9.702, 22.722], [8.954, 6.61, 14.001], [1.726, 4.776, 20.902], [1.72, 2.053, 20.706], [3.474, 4.453, 22.72], [10.473, 7.259, 22.66], [8.721, 7.304, 20.705], [8.794, 10.915, 17.092], [10.705, 10.224, 16.772], [6.972, 7.261, 22.66], [10.474, 4.45, 22.713], [1.777, 5.925, 16.781], [3.476, 0.641, 21.193], [4.116, 9.858, 17.055], [6.974, 2.012, 22.662], [6.974, 5.891, 21.189], [10.195, 9.993, 14.869], [10.328, 5.972, 19.028], [8.663, 4.906, 14.892], [5.481, 2.013, 18.478], [8.724, 10.027, 20.902], [6.974, 0.641, 21.192], [10.475, 9.699, 22.713], [6.975, 4.453, 22.717], [8.761, 1.786, 18.568], [5.222, 7.302, 20.703], [6.968, 3.762, 14.669], [3.379, 6.133, 19.153], [10.548, 0.749, 19.047], [5.463, 8.842, 18.184], [5.224, 4.775, 20.903], [5.224, 8.553, 22.29], [2.229, 10.516, 17.2], [7.351, 3.251, 18.257], [8.724, 3.305, 22.291], [3.228, 6.864, 15.7], [8.569, 4.991, 18.152], [5.224, 10.025, 20.903], [9.878, 3.274, 14.857], [5.678, 4.556, 16.007], [5.081, 6.976, 18.57], [10.476, 0.64, 21.19], [1.728, 10.027, 20.904], [3.474, 5.89, 21.19], [8.724, 4.777, 20.901], [7.047, 0.758, 19.136], [2.063, 3.488, 18.035], [6.952, 6.144, 19.022], [7.416, 5.487, 16.494], [9.748, 5.292, 16.513], [10.474, 2.008, 22.663], [1.723, 7.302, 20.706], [9.892, 3.4, 18.213], [8.894, 8.572, 13.895], [0.812, 1.746, 14.347], [2.032, 3.543, 14.933], [8.098, 8.722, 18.537], [0.776, 0.294, 10.108], [5.417, 0.842, 16.882], [2.297, 7.003, 13.944], [7.647, 1.243, 14.644], [4.997, 6.367, 16.653]]}, "run_times": ["melt and quench of 2 cells with the learned potential PET-MAD, 64 runs (153 atoms): 2,117 to 4,718 s each on 4 vCPUs (AMD EPYC, Intel Xeon).", "r²SCAN relaxation, 128 runs (153 atoms): 93 to 873 s each on 16 vCPUs (AMD EPYC, Intel Xeon).", "HSE06 single point, 4 runs (153 atoms): 339 to 853 s each on 16 vCPUs (AMD EPYC, Intel Xeon)."]}